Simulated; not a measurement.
{"formula": "BaAg2SnSe3S", "space_group": "P1", "property": "spin–orbit splittings at the band edges", "method": {"name": "r²SCAN with spin–orbit coupling", "program": "dft", "known_error": "In our tests on 11 semiconductors with no atom heavier than tellurium, r²SCAN's split-off energies were typically 5% under the measured ones (in Carrier and Wei, arXiv:cond-mat/0403409), while its gaps are usually too narrow, and its spin splittings have had only one test against measurement (Sakano et al., arXiv:1205.3005)."}, "notes": ["The bands, and so the gap, were made self-consistent with spin–orbit coupling, with no atom moved.", "Coordinates of k are in the reciprocal axes of the conventional cell.", "The remaining notes are on the crystal's structure and ground state.", "r²SCAN+rVV10 puts Cu's and Ag's filled d levels too high, so such a compound's gap is typically 0.6 to 1.1 eV too narrow, and can close."], "caution": "Some of these results are doubtful; see the notes after them.", "structure": {"cell": {"a": 6.548, "b": 6.554, "c": 6.588, "alpha": 114.93, "beta": 111.56, "gamma": 101.66}, "sites": [["Ag", "1a", 0, 0, 0], ["Ag", "1a", 0.3433, 0.345, 0.9649], ["Ba", "1a", 0.679, 0.1716, 0.4743], ["Sn", "1a", 0.172, 0.6846, 0.4747], ["Se", "1a", 0.2008, 0.7072, 0.8784], ["Se", "1a", 0.5437, 0.6413, 0.4636], ["Se", "1a", 0.8009, 0.3023, 0.0711], ["S", "1a", 0.156, 0.0539, 0.4882]], "relaxed_in": "r²SCAN+rVV10", "starting_structure": "a calculated one from the Open Quantum Materials Database"}, "values": {"r²SCAN_gap_without_the_coupling_eV": 0.51, "r²SCAN_gap_with_the_coupling_eV": 0.51, "valence_top_at": "zone-boundary point k = (0.5, 0.5, −0.5)", "conduction_bottom_at": "Γ", "valence_spin_splitting_meV": 0, "valence_spin_splitting_coefficient_α_eV_Å": "under 0.05", "conduction_spin_splitting_meV": 0, "conduction_spin_splitting_coefficient_α_eV_Å": 0.11}, "ground_state": {"method": "r²SCAN+rVV10", "program": "dft", "energy_above_hull_meV_per_atom": 4, "magnetic_order": "none"}, "notes_on_the_results": {"notes": ["r²SCAN's gap with the coupling, 0.51 eV, is well under HSE06's with spin–orbit coupling, 0.98, which can make the spin splittings many times too large.", "Without the coupling, neither edge is a threefold level that lies clear of the other bands, so no split-off energy is given.", "Spins at the valence edge: the band's two branches lie within 1 meV of each other. Near the zone-boundary point k = (0.5, 0.5, −0.5) they have no splitting that is linear in k, or one with a coefficient under 0.05 eV Å. The fit gives about 0.035, which is too small to be resolved here.", "Spins at the conduction edge: the band's two branches lie within 1 meV of each other. Near Γ they part by 2αk, with a linear coefficient α of 0.11 eV Å roughly along [2 −2 −3], 0.06 roughly along [3 2 2], and next to nothing at right angles to both. The spins circle round the point at right angles to k, in Rashba's pattern. Their component along any one axis makes up at most 75% of their squared length, with each direction of k weighted by its splitting squared. Rashba's pattern makes up 89% of the spins' squared length, with the same weights."]}, "run_times": {"this_property": ["r²SCAN single point (8 atoms, 4×4×4 k-mesh): 17 s on 4 vCPUs (AMD EPYC).", "r²SCAN single point (8 atoms, 6×6×6 k-mesh): 13 s on 16 vCPUs (AMD EPYC).", "r²SCAN single point with band energies (8 atoms, 5×5×5 k-mesh, bands at 260 k-points): 26 s on 16 vCPUs (AMD EPYC).", "r²SCAN single point with band energies (8 atoms, 5×5×5 k-mesh, bands at 14 k-points): 33 s on 4 vCPUs (AMD EPYC).", "r²SCAN+SOC single point with band energies (8 atoms, 4×4×4 k-mesh, with a search for the band edges over many further k-points): 50 s on 16 vCPUs (AMD EPYC).", "Together these used 27 vCPU-minutes."]}}